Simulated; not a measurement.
{"formula": "Ca2Al2O5", "space_group": "Ima2", "property": "Seebeck coefficient against doping and temperature", "of": {"carriers": "holes"}, "method": {"name": "Boltzmann equation at a constant relaxation time, on r²SCAN's bands with spin–orbit coupling", "program": "The DFT code and BoltzTraP2 26.3.1", "known_error": "In our only tests with gaps over 1 eV in r²SCAN, on three oxides and TiCoSb, whose gaps reach 2.2 eV, it fell short of all 14 measured coefficients, typically by a third."}, "notes": ["BoltzTraP2 interpolated the bands from 191 k-points that symmetry leaves distinct, and misses further points near the edges by about 1 meV.", "Each mass is that of one parabolic band with as many holes and the same conductivity or Seebeck coefficient.", "While one sign of carrier conducts, the coefficient depends on how the relaxation time changes with energy, and not on its length. The second set of values has scattering in proportion to the density of states, which in doped crystals missed measurements by more, nearly always falling short, and sometimes had the wrong sign.", "The highest power factor is sought among the dopings of 10¹⁷ to 10²¹ per cm³ that give the coefficient the carriers' own sign, and leave the Fermi level within 0.5 eV of the gap.", "Doping only moves the Fermi level in the static crystal's bands, which is crude at 10²¹ per cm³. Phonon drag and polarons are left out, and whether the crystal can be so doped or so heated isn't calculated.", "The remaining notes are on the crystal's structure and ground state.", "The measured crystal that matches it was made under high pressure, and may be only metastable at normal pressure.", "The gap in r²SCAN is typically 20 to 30% too narrow, by our tests."], "caution": "Some of these results are doubtful; see the notes after them.", "structure": {"cell": {"a": 14.376, "b": 5.403, "c": 5.227}, "sites": [["Ca", "8c", 0.1073, 0.0245, 0], ["Al", "4a", 0, 0, 0.4937], ["Al", "4b", 0.25, 0.5745, 0.043], ["O", "4b", 0.25, 0.6364, 0.3795], ["O", "8c", 0.0103, 0.7477, 0.2448], ["O", "8c", 0.1412, 0.0561, 0.4794]], "relaxed_in": "r²SCAN", "starting_structure": "a measured one from the Crystallography Open Database"}, "values": {"net_doping_per_cm3": [1e+18, 1e+19, 1e+20, 1e+21], "seebeck_coefficient_microvolt_per_K": {"300 K": [596, 398, 201, 43], "600 K": [660, 461, 264, 85], "900 K": [701, 502, 305, 121]}, "seebeck_coefficient_with_scattering_by_density_of_states_microvolt_per_K": {"300 K": [587, 389, 192, 30], "600 K": [645, 446, 248, 61], "900 K": [676, 478, 280, 85]}, "seebeck_coefficient_by_axis_microvolt_per_K": {"a": {"300 K": [569, 372, 188, 88], "600 K": [739, 561, 384, 314], "900 K": [1130, 949, 755, 558]}, "b": {"300 K": [592, 393, 196, 33], "600 K": [648, 450, 252, 65], "900 K": [681, 483, 284, 92]}, "c": {"300 K": [599, 400, 203, 47], "600 K": [664, 466, 269, 92], "900 K": [709, 510, 313, 131]}}, "conductivity_over_relaxation_time_1e18_per_ohm_m_s": {"300 K": [0.021, 0.21, 2.1, 18], "600 K": [0.02, 0.2, 1.9, 18], "900 K": [0.019, 0.19, 1.8, 17]}, "conductivity_over_relaxation_time_by_axis_1e18_per_ohm_m_s": {"a": {"300 K": [2.8e-06, 2.7e-05, 0.00024, 0.0031], "600 K": [2.9e-06, 2.9e-05, 0.0003, 0.0057], "900 K": [1e-05, 0.0001, 0.0011, 0.025]}, "b": {"300 K": [0.021, 0.21, 2.0, 16], "600 K": [0.019, 0.19, 1.8, 14], "900 K": [0.016, 0.16, 1.6, 13]}, "c": {"300 K": [0.042, 0.42, 4.1, 39], "600 K": [0.04, 0.4, 4.0, 39], "900 K": [0.039, 0.39, 3.9, 38]}}, "fermi_level_below_the_valence_band_top_eV": {"300 K": [-0.13, -0.07, 0.0, 0.17], "600 K": [-0.29, -0.17, -0.05, 0.16], "900 K": [-0.47, -0.3, -0.11, 0.14]}, "conductivity_mass_in_electron_masses": {"300 K": [1.4, 1.4, 1.4, 1.6], "600 K": [1.4, 1.4, 1.4, 1.6], "900 K": [1.5, 1.5, 1.5, 1.7]}, "seebeck_mass_in_electron_masses": {"300 K": [2.2, 2.2, 2.1, 1.4], "600 K": [1.8, 1.8, 1.8, 1.5], "900 K": [1.7, 1.7, 1.6, 1.5]}, "highest_power_factor_over_relaxation_time_1e10_W_per_m_K2_s": {"300 K": 8.5, "600 K": 17, "900 K": 26}, "doping_at_that_power_factor_per_cm3": {"300 K": 1e+20, "600 K": 3e+20, "900 K": 6e+20}, "seebeck_coefficient_at_that_power_factor_microvolt_per_K": {"300 K": 168, "600 K": 167, "900 K": 162}, "gap_of_these_bands_eV": 4.34}, "ground_state": {"method": "r²SCAN", "program": "dft", "energy_above_hull_meV_per_atom": 0, "magnetic_order": "none"}, "notes_on_the_results": {"notes": ["The bands have a gap of 4.34 eV, against a gap of 4.34 eV without spin–orbit coupling.", "Within 0.3 eV of their top, the valence bands have maxima at Γ (one valley).", "The values without an axis are for grains of all orientations side by side. It can conduct under 5% as well along a as it does at best, so the coefficient there is of little use."]}, "run_times": {"this_property": ["r²SCAN+SOC single point with band energies, 3 runs (18 atoms, 72 k-points): from 52 s (bands at 90 k-points) to 64 s (bands at 40 k-points) on 16 vCPUs, summing to 2.8 min.", "BoltzTraP2, band interpolation and Boltzmann transport (18 atoms, 14 bands, 191 irreducible k-points): 5 s on 4 vCPUs (AMD EPYC).", "BoltzTraP2, band interpolation and search for valleys (18 atoms, 14 bands, 191 irreducible k-points): 2 s on 4 vCPUs (AMD EPYC).", "Together these used 46 vCPU-minutes."]}}